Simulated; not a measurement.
{"formula": "PtP2O6F2", "space_group": "P-3", "property": "one free layer's structure and bands, and the energy to peel it off the crystal", "method": {"name": "r²SCAN+rVV10, with HSE06 for the gap that is marked so", "program": "dft", "known_error": "In our tests its exfoliation energies lay within the wide scatter of measurements for three crystals and 35% under the one measurement for a fourth, the gaps of 11 monolayers were on average a fifth narrower than tunnelling spectra give on a substrate (which itself narrows them), and the ionisation energies of three dichalcogenides were within 0.15 eV of the usual values on a substrate, so that with the narrow gaps their affinities came out 0.4 to 0.6 eV too large, while wide-gap BN's ionisation energy was 1.5 eV too small. Those tests were all without HSE06."}, "notes": ["Here k is in the reciprocal vectors of the layer's cell.", "The layer's other figures leave out spin–orbit coupling.", "The shortest contact between the crystal's layers is F–F.", "The layer was relaxed with about 14 Å of vacuum between its images, keeping its symmetry, and wasn't tested for distortions or unstable vibrations. Its cell is converged to about 0.3% by its stress, with any steps made between relaxations in fixed cells.", "The space group and the ground state are the bulk crystal's, as are the sizes of the errors in the later notes, though their warnings about the method hold for the layer too.", "The remaining notes are on the crystal's structure and ground state.", "In our tests on compounds of Rh, Ir, Pd, Pt or Au with oxygen or a halogen, the gap in r²SCAN+rVV10 was typically 30 to 50% narrower than HSE06's, which may itself be too wide."], "caution": "Some of these results are doubtful; see the notes after them.", "structure": {"free_layer": {"layer_group_in_its_standard_setting": "p-3", "cell": {"a": 4.786, "b": 4.786, "gamma": 120.0}, "columns": ["element", "x", "y", "height_Å"], "atoms": [["Pt", 0.0, 0.0, 0.0], ["P", 0.3333, 0.6667, -1.578], ["P", 0.6667, 0.3333, 1.578], ["O", 0.0361, 0.3488, -1.192], ["O", 0.3127, 0.9639, -1.192], ["O", 0.6512, 0.6873, -1.192], ["O", 0.3488, 0.3127, 1.192], ["O", 0.6873, 0.0361, 1.192], ["O", 0.9639, 0.6512, 1.192], ["F", 0.3333, 0.6667, -3.115], ["F", 0.6667, 0.3333, 3.115]], "relaxed_in": "r²SCAN+rVV10"}, "bulk_crystal": {"cell": {"a": 4.797, "c": 6.79}, "sites": [["Pt", "1a", 0, 0, 0], ["P", "2d", "1/3", "2/3", 0.2314], ["O", "6g", 0.0373, 0.3489, 0.1751], ["F", "2d", "1/3", "2/3", 0.4581]], "relaxed_in": "r²SCAN+rVV10", "starting_structure": "a calculated one from the Alexandria database"}}, "values": {"exfoliation_energy_meV_per_Å2": 13.9, "exfoliation_energy_meV_per_atom": 25, "layer_band_gap_eV": 3.03, "layer_gap_is_direct": null, "layer_least_direct_gap_eV": 3.05, "layer_least_direct_gap_at": "M", "layer_band_gap_hse06_eV": 4.48, "layer_band_gap_with_spin_orbit_eV": 2.98, "layer_ionisation_energy_eV": 8.01, "layer_electron_affinity_eV": 4.98, "layer_magnetic_order": "none", "layer_thickness_between_outermost_nuclei_Å": 6.23, "layer_strain_when_freed_percent": -0.2, "layer_spacing_in_the_crystal_Å": 6.79, "shortest_contact_between_layers_Å": 2.83}, "ground_state": {"method": "r²SCAN+rVV10", "program": "dft", "energy_above_hull_meV_per_atom": 0, "magnetic_order": "none"}, "notes_on_the_results": {"notes": ["The layer's gap comes out indirect, with its valence top at a point near k = (0.29, 0.16) and its conduction bottom at a point near k = (0.09, 0.22), but by under 0.1 eV, too little for the method to settle.", "In HSE06, by the DFT code, at the same positions and without spin–orbit coupling, the layer's gap is 4.48 eV, direct or nearly so. The crystal's gap in HSE06 is 4.42 eV.", "In the DFT code's r²SCAN+rVV10, the layer's gap is 2.98 eV with spin–orbit coupling and 3.03 eV without."]}, "run_times": {"this_property": ["r²SCAN+rVV10 single point, 8 runs (11 atoms): from 6 s to 12 s (both of those: 100 k-points) on 4 vCPUs (AMD EPYC), summing to 69 s.", "r²SCAN+rVV10 relaxation in a fixed cell, 3 runs (11 atoms, 25 k-points, cell with vacuum): from 7 s (5 steps) to 8 s (6 steps) on 16 vCPUs (AMD EPYC), summing to 23 s.", "r²SCAN+rVV10 single point with band energies, 4 runs (11 atoms, 25 k-points, cell with vacuum): from 7 s (bands at 36 k-points) to 12 s (bands at 115 k-points) on 16 vCPUs (AMD EPYC), summing to 37 s.", "r²SCAN+rVV10 single point with band energies, 2 runs (11 atoms, 25 k-points, bands at 21 k-points, cell with vacuum): 12 to 13 s each on 4 vCPUs (AMD EPYC).", "HSE06 single point with band energies, 2 runs (11 atoms, bands at 5 k-points): 19 s (16 k-points, cell with vacuum) and 23 s (81 k-points) on 16 vCPUs (AMD EPYC).", "r²SCAN+rVV10+SOC single point with band energies (11 atoms, 16 k-points, bands at 11 k-points, cell with vacuum): 10 s on 16 vCPUs (AMD EPYC).", "Together these used 36 vCPU-minutes."]}}